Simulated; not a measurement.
{"material": "amorphous SiO₂/largely crystalline HfO₂ with an oxide layer of 50% La and 50% Sm", "family": "dipole layers between amorphous silica and largely crystalline hafnia", "design": {"dopant": "La", "codopant": "Sm", "share": 50}, "added_cations_1e14_per_cm2": {"La": 3.63, "Sm": 3.63}, "method": "Learned potentials made this structure. NEP89 quenched the two films, and PET-MAD relaxed them, and then, with every mass set to 25 u, melted the middle of the stack at 5000 K, held it at 3200 K for 4.5 ps, cooled it to 1400 K in 9 ps and then to 100 K, and relaxed it. r²SCAN in our DFT code at 500 eV (PAW, Γ point, dipole correction) then relaxed it for up to 12 steps, towards 0.12 eV/Å. Atoms tagged 0 stayed where the potentials put them, and those tagged 2 moved as one body. The undoped stacks' and crystalline oxides' values were calculated beforehand in our DFT code, with the same PAW files. A threshold shift is the vacuum step of a blank, which is the same stack with a layer of HfO₂, less this stack's. The learned potential is poor for open 4f shells, so it melted Y in place of Sm, and only the DFT relaxation tells the two apart. There Sm is trivalent, with its 4f electrons held in the core, so their levels are left out of the gap.", "check_against_measurements": "This method missed its check: for six elements, differences between mean shifts were 0.32 V off, where 0.25 was allowed and predicting no change gives 0.44. That supports a large change's direction, and not its size. The other quantities are unchecked. No measured shift was compared for Sm.", "limits": "There is no silicon channel, gate metal or fixed charge, and the layer was put at the interface by hand. The potentials have no explicit long-range electrostatics. PET-MAD's energies favour large dipoles more than r²SCAN's do, so it probably exaggerates differences between layers. The slab's free faces can set its gap. The melt's height is fixed by an assumed volume for each oxide, which the added thickness mostly repeats.", "note": "This is one small glass. Its step scatters from glass to glass by 0.6 to 1.2 V, depending on the layer, so only the mean of many is a prediction. A state's shares are as our DFT code divides it among the atoms, and another division would give other shares.", "caution": "Some of these results are doubtful; see the notes after them.", "zero_of_the_shifts": "The blank only adds HfO₂ to HfO₂, which should shift nothing, yet its vacuum step lies 0.26 ± 0.05 V from that of the stack with no layer, for an unknown cause. So the zero of these shifts is unsure by about that much, and those from the blank were mostly more negative than the measured ones.", "threshold_shift_of_all_cells_V": {"mean": -0.546, "standard_error": 0.072, "cells": 128, "mean_from_the_stack_with_no_layer": -0.282}, "r2SCAN": {"vacuum_step_hafnia_less_silica_eV": -0.327, "slab_gap_eV": 3.924, "highest_filled_state_shares": {"O": 0.96, "Si": 0.0, "Hf": 0.04, "Sm": 0.0, "La": 0.0}, "lowest_empty_state_shares": {"O": 0.4, "Si": 0.03, "Hf": 0.03, "Sm": 0.1, "La": 0.44}, "threshold_shift_V": -1.095, "largest_force_left_eV_per_angstrom": 0.113, "dopants": {"La": {"effective_coordination_number": 5.58, "oxygen_bond_angstrom": 2.461, "share_of_its_oxygens_on_Si": 0.58, "share_of_its_oxygens_on_Hf": 0.58}, "Sm": {"effective_coordination_number": 5.24, "oxygen_bond_angstrom": 2.339, "share_of_its_oxygens_on_Si": 0.45, "share_of_its_oxygens_on_Hf": 0.7}}, "Si_O_Si_bridges": 39, "oxygens_on_one_Si": 18, "O_O_bonds": 0}, "structure_from_the_learned_potentials": {"cell_angstrom": [10.5, 10.5, 30.0], "elements": "O O Si O O O O O O Si Si O Si Si Si O O O Si O O O Si O O O Si Si O O Si O O O Si O Si O O Si O O O O O Si O Si O Si Si O O Si Si Si O O O O O Si O O O O Si Si O O O O Hf Hf O Hf O O Hf O Hf O O Hf Hf O Hf O Hf O O O O O O Hf O O O O O Hf O Hf O O Hf Hf O O Hf O O O O O O O O O Hf O O O O Hf O O Hf Hf Hf O O Hf O Hf Hf O O O O O Hf O O Sm O O O Sm O O O O La La O O Sm La O La O Sm", "tags": "10000100011111010100010000011110100100011101110110011100100100010010101011121212111122212122221111112211112121212221212212112212111122222222112211111111111111111111", "positions_angstrom": [[5.152, 4.218, 10.427], [2.27, 1.735, 8.656], [4.449, 5.534, 6.458], [8.019, 7.15, 5.465], [8.524, 3.012, 6.69], [0.678, 4.468, 10.688], [5.318, 6.712, 5.717], [0.569, 9.319, 8.905], [6.514, 10.289, 7.956], [2.945, 0.794, 9.803], [3.243, 6.728, 12.186], [5.983, 8.759, 10.129], [2.363, 0.993, 12.833], [2.947, 5.312, 16.121], [6.81, 8.898, 8.773], [2.091, 10.083, 13.578], [5.598, 1.404, 6.092], [8.377, 8.97, 9.428], [6.651, 0.181, 6.357], [6.735, 7.722, 7.663], [9.37, 0.597, 8.109], [6.372, 4.338, 12.934], [8.494, 4.187, 7.802], [1.124, 5.967, 8.581], [9.398, 8.479, 7.156], [2.342, 7.92, 7.434], [1.857, 1.486, 7.068], [9.753, 3.692, 10.466], [4.364, 1.323, 10.287], [0.73, 2.742, 15.866], [8.046, 1.444, 15.381], [7.057, 4.287, 8.503], [9.543, 3.509, 13.932], [2.818, 5.676, 6.364], [5.484, 4.293, 8.847], [3.875, 1.714, 12.827], [4.62, 2.615, 6.59], [8.17, 0.663, 5.921], [8.886, 5.684, 7.386], [5.636, 8.698, 11.749], [2.598, 6.349, 10.732], [4.152, 5.456, 12.602], [1.88, 10.378, 6.836], [4.192, 8.009, 11.939], [9.459, 2.327, 11.27], [1.13, 5.951, 10.189], [4.791, 5.529, 8.053], [0.038, 2.33, 14.434], [5.308, 10.222, 12.183], [1.972, 9.331, 8.069], [1.638, 6.504, 7.114], [8.6, 4.629, 11.219], [4.296, 6.219, 15.976], [5.525, 5.105, 11.756], [9.27, 1.555, 6.786], [6.573, 7.714, 6.043], [0.14, 7.119, 10.729], [0.367, 1.914, 6.509], [4.869, 4.063, 5.858], [7.205, 0.157, 15.911], [4.868, 2.918, 8.192], [9.285, 6.987, 6.504], [3.149, 9.836, 9.061], [6.481, 1.992, 11.668], [9.59, 3.572, 8.83], [6.321, 9.27, 5.571], [5.092, 1.234, 11.732], [9.541, 9.507, 8.412], [2.051, 0.578, 11.205], [3.066, 2.214, 6.27], [1.243, 2.023, 13.378], [0.346, 6.641, 6.112], [4.895, 1.134, 20.184], [8.669, 0.224, 20.241], [2.76, 9.513, 17.17], [3.19, 0.817, 22.998], [4.579, 9.787, 19.242], [8.44, 9.909, 22.519], [4.859, 4.738, 20.368], [6.688, 7.504, 24.532], [9.506, 8.05, 18.38], [3.156, 3.988, 15.175], [10.031, 6.09, 20.835], [6.063, 6.159, 16.96], [10.189, 6.065, 23.009], [3.186, 4.691, 24.482], [8.443, 3.4, 24.105], [3.2, 5.752, 20.879], [4.941, 8.652, 24.103], [6.56, 6.122, 20.927], [1.441, 7.181, 22.716], [4.938, 1.936, 22.712], [4.94, 7.183, 22.714], [3.187, 9.941, 24.466], [6.034, 8.24, 17.228], [8.253, 5.215, 20.148], [0.152, 9.494, 19.171], [8.023, 8.979, 19.541], [9.74, 8.362, 13.211], [2.0, 1.495, 18.495], [10.188, 7.503, 24.532], [3.19, 6.064, 23.009], [2.259, 7.768, 19.526], [1.614, 2.256, 20.346], [3.846, 2.962, 20.261], [10.381, 1.212, 20.841], [6.689, 6.067, 23.006], [2.244, 9.626, 19.145], [10.193, 2.251, 24.525], [2.953, 0.596, 20.789], [8.44, 8.655, 24.104], [5.159, 6.005, 18.778], [8.445, 4.659, 22.526], [1.444, 1.935, 22.707], [1.435, 9.907, 22.518], [6.738, 0.743, 20.889], [6.692, 9.947, 24.475], [2.742, 4.47, 17.539], [4.945, 9.908, 22.52], [10.194, 4.693, 24.483], [1.348, 5.951, 19.937], [3.19, 2.247, 24.532], [8.794, 4.136, 18.538], [5.546, 1.574, 18.35], [4.935, 4.657, 22.526], [4.939, 3.4, 24.107], [8.316, 1.264, 18.709], [6.69, 4.694, 24.477], [2.505, 2.59, 16.844], [7.23, 2.806, 18.144], [7.971, 3.036, 12.536], [4.052, 1.63, 16.028], [8.438, 7.184, 22.714], [10.192, 0.816, 22.999], [6.69, 2.254, 24.528], [1.44, 8.651, 24.103], [6.69, 0.818, 23.0], [3.192, 7.501, 24.535], [10.189, 9.945, 24.474], [8.441, 1.935, 22.712], [6.279, 6.368, 11.164], [6.678, 3.722, 19.93], [1.442, 3.4, 24.105], [1.44, 4.656, 22.524], [7.881, 6.602, 18.686], [5.028, 10.291, 17.084], [6.854, 8.325, 12.762], [9.813, 8.495, 16.466], [8.386, 2.626, 16.423], [0.945, 8.784, 12.055], [9.511, 1.021, 14.676], [6.105, 4.06, 16.718], [7.104, 2.128, 14.233], [0.172, 6.425, 18.269], [8.009, 8.537, 14.944], [9.688, 4.889, 16.568], [7.797, 6.331, 15.822], [1.594, 6.159, 15.835], [6.052, 7.956, 19.551], [8.407, 7.008, 11.525], [1.095, 3.985, 19.684], [1.534, 8.419, 15.516], [2.071, 7.264, 13.152], [5.183, 3.26, 14.846]]}, "structure_after_r2SCAN": {"cell_angstrom": [10.5, 10.5, 30.0], "elements": "O O Si O O O O O O Si Si O Si Si Si O O O Si O O O Si O O O Si Si O O Si O O O Si O Si O O Si O O O O O Si O Si O Si Si O O Si Si Si O O O O O Si O O O O Si Si O O O O Hf Hf O Hf O O Hf O Hf O O Hf Hf O Hf O Hf O O O O O O Hf O O O O O Hf O Hf O O Hf Hf O O Hf O O O O O O O O O Hf O O O O Hf O O Hf Hf Hf O O Hf O Hf Hf O O O O O Hf O O Sm O O O Sm O O O O La La O O Sm La O La O Sm", "tags": "10000100011111010100010000011110100100011101110110011100100100010010101011121212111122212122221111112211112121212221212212112212111122222222112211111111111111111111", "positions_angstrom": [[5.195, 4.33, 10.419], [2.27, 1.735, 8.656], [4.449, 5.534, 6.458], [8.019, 7.15, 5.465], [8.524, 3.012, 6.69], [0.782, 4.422, 10.654], [5.318, 6.712, 5.717], [0.569, 9.319, 8.905], [6.514, 10.289, 7.956], [2.988, 0.801, 9.767], [3.333, 6.832, 12.136], [5.927, 8.828, 10.081], [2.408, 1.117, 12.728], [3.099, 5.44, 15.805], [6.81, 8.898, 8.773], [2.11, 10.238, 13.5], [5.598, 1.404, 6.092], [8.363, 9.023, 9.4], [6.651, 0.181, 6.357], [6.735, 7.722, 7.663], [9.37, 0.597, 8.109], [6.595, 4.509, 12.781], [8.494, 4.187, 7.802], [1.124, 5.967, 8.581], [9.398, 8.479, 7.156], [2.342, 7.92, 7.434], [1.857, 1.486, 7.068], [9.86, 3.655, 10.422], [4.44, 1.25, 10.212], [0.747, 2.996, 15.642], [8.165, 1.712, 15.196], [7.057, 4.287, 8.503], [9.632, 3.813, 13.661], [2.818, 5.676, 6.364], [5.484, 4.293, 8.847], [3.942, 1.747, 12.698], [4.62, 2.615, 6.59], [8.17, 0.663, 5.921], [8.886, 5.684, 7.386], [5.822, 8.704, 11.716], [2.574, 6.486, 10.711], [4.283, 5.556, 12.512], [1.88, 10.378, 6.836], [4.352, 8.057, 11.949], [9.58, 2.273, 11.209], [1.112, 5.956, 10.206], [4.791, 5.529, 8.053], [0.109, 2.626, 14.186], [5.493, 10.248, 12.19], [1.972, 9.331, 8.069], [1.638, 6.504, 7.114], [8.651, 4.552, 11.089], [4.595, 6.09, 15.55], [5.668, 5.271, 11.656], [9.27, 1.555, 6.786], [6.573, 7.714, 6.043], [0.015, 6.963, 10.859], [0.367, 1.914, 6.509], [4.869, 4.063, 5.858], [7.367, 0.442, 15.785], [4.868, 2.918, 8.192], [9.285, 6.987, 6.504], [3.149, 9.836, 9.061], [6.494, 2.06, 11.522], [9.59, 3.572, 8.83], [6.321, 9.27, 5.571], [5.157, 1.212, 11.662], [9.541, 9.507, 8.412], [2.07, 0.655, 11.133], [3.066, 2.214, 6.27], [1.341, 2.229, 13.203], [0.346, 6.641, 6.112], [5.114, 1.434, 19.864], [8.965, 0.389, 19.893], [2.809, 9.811, 16.896], [3.424, 1.26, 22.616], [4.677, 10.096, 18.924], [8.674, 10.352, 22.138], [5.071, 5.022, 20.012], [6.923, 7.947, 24.151], [9.77, 8.164, 18.333], [3.073, 4.141, 14.813], [10.199, 6.565, 20.436], [6.329, 6.335, 16.637], [10.424, 6.508, 22.628], [3.42, 5.134, 24.101], [8.677, 3.843, 23.724], [3.489, 6.163, 20.515], [5.175, 9.095, 23.722], [6.803, 6.444, 20.547], [1.675, 7.624, 22.335], [5.173, 2.378, 22.331], [5.174, 7.626, 22.333], [3.422, 10.384, 24.084], [6.224, 8.427, 16.801], [8.468, 5.435, 19.867], [0.249, 9.812, 19.019], [8.21, 9.096, 19.324], [9.975, 8.439, 13.398], [2.094, 1.729, 18.185], [10.422, 7.946, 24.15], [3.424, 6.507, 22.628], [2.363, 8.103, 19.192], [1.804, 2.564, 20.011], [4.061, 3.275, 19.904], [10.56, 1.588, 20.491], [6.923, 6.51, 22.625], [2.386, 9.974, 18.862], [10.428, 2.693, 24.144], [3.157, 0.959, 20.457], [8.674, 9.098, 23.722], [5.351, 6.259, 18.407], [8.679, 5.102, 22.145], [1.678, 2.378, 22.326], [1.67, 10.349, 22.137], [6.978, 1.083, 20.51], [6.926, 10.39, 24.094], [3.025, 4.597, 17.232], [5.179, 10.35, 22.138], [10.429, 5.136, 24.102], [1.589, 6.254, 19.693], [3.424, 2.69, 24.151], [9.1, 4.238, 18.403], [5.751, 1.841, 18.04], [5.17, 5.1, 22.145], [5.173, 3.843, 23.726], [8.545, 1.381, 18.348], [6.924, 5.136, 24.096], [2.573, 2.791, 16.518], [7.487, 2.988, 17.946], [8.028, 2.987, 12.355], [4.147, 1.909, 15.737], [8.673, 7.626, 22.333], [10.426, 1.258, 22.618], [6.924, 2.696, 24.147], [1.674, 9.093, 23.722], [6.924, 1.261, 22.619], [3.426, 7.944, 24.154], [10.423, 10.388, 24.093], [8.675, 2.377, 22.331], [6.505, 6.522, 11.164], [6.888, 4.0, 19.676], [1.677, 3.842, 23.724], [1.674, 5.098, 22.142], [8.154, 6.68, 18.184], [5.118, 10.573, 16.711], [7.063, 8.399, 12.732], [9.903, 8.624, 16.425], [8.577, 2.891, 16.188], [0.93, 8.849, 11.877], [9.559, 1.314, 14.353], [6.428, 4.284, 16.573], [7.139, 2.316, 14.091], [0.472, 6.575, 17.983], [8.113, 8.857, 14.94], [9.843, 5.164, 16.416], [7.94, 6.484, 15.26], [1.806, 6.367, 15.648], [6.134, 8.26, 19.236], [8.541, 6.545, 12.372], [1.347, 4.314, 19.401], [1.534, 8.606, 15.3], [2.172, 7.395, 13.085], [5.286, 3.686, 14.66]]}, "notes_on_the_results": {"known_limit": "Where our DFT code holds a lanthanide's 4f shell in the core, it uses pslibrary's PAW files with an added f projector. That projector was set by agreement with VASP, so a repeat in VASP isn't wholly independent. "}, "run_times": ["melt and quench of 2 cells with the learned potential PET-MAD, 64 runs (164 atoms): 2,513 to 6,662 s each on 4 vCPUs (AMD EPYC, Intel Xeon).", "r²SCAN relaxation in our DFT code, 128 runs (164 atoms): 166 to 1,082 s each on 16 vCPUs (AMD EPYC, Intel Xeon).", "HSE06 single point in our DFT code, 4 runs (164 atoms): 564 to 1,004 s each on 16 vCPUs (AMD EPYC, Intel Xeon)."]}